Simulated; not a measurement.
{"formula": "Si3N4", "space_group": "Fd-3m", "property": "spin–orbit splittings at the band edges", "method": {"name": "r²SCAN with spin–orbit coupling", "program": "dft", "known_error": "In our tests on 11 semiconductors with no atom heavier than tellurium, r²SCAN's split-off energies were typically 5% under the measured ones (in Carrier and Wei, arXiv:cond-mat/0403409), while its gaps are usually too narrow, and its spin splittings have had only one test against measurement (Sakano et al., arXiv:1205.3005)."}, "notes": ["The bands, and so the gap, were made self-consistent with spin–orbit coupling, with no atom moved.", "The crystal has an inversion, which with time reversal keeps every level twofold, so no band's spins are split.", "Coordinates of k are in the reciprocal axes of the conventional cell.", "The remaining notes are on the crystal's structure and ground state.", "The gap in r²SCAN is typically 20 to 30% too narrow, by our tests."], "structure": {"origin_choice": 2, "cell": {"a": 7.73}, "sites": [["Si", "8a", 0.125, 0.125, 0.125], ["Si", "16d", 0.5, 0.5, 0.5], ["N", "32e", 0.2574, 0.2574, 0.2574]], "relaxed_in": "r²SCAN", "starting_structure": "a calculated one from the Open Quantum Materials Database"}, "values": {"r²SCAN_gap_without_the_coupling_eV": 4.03, "r²SCAN_gap_with_the_coupling_eV": 4.02, "valence_top_at": "near k = (0.3, 0.3, 0)", "conduction_bottom_at": "Γ", "valence_spin_splitting_meV": 0, "valence_spin_splitting_coefficient_α_eV_Å": 0, "conduction_split_off_energy_eV": 0.01, "conduction_spin_splitting_meV": 0, "conduction_spin_splitting_coefficient_α_eV_Å": 0}, "measured": ["Measured: band gap 4.8 eV (cubic spinel, powder, soft X-ray absorption and emission spectroscopy).", "Measured: band gap 4.8 eV (c (cubic))."], "ground_state": {"method": "r²SCAN", "program": "dft", "energy_above_hull_meV_per_atom": 161, "magnetic_order": "none"}, "notes_on_the_results": {"notes": ["Without the coupling, the conduction edge at Γ is a threefold level. With it, the edge there is twofold, counting spins, and a fourfold level lies 9.8 meV higher, which is the split-off energy.", "Without the coupling, the valence edge isn't a threefold level that lies clear of the other bands, so it gets no split-off energy.", "The remaining notes are on the crystal's structure and ground state.", "The crystal lies 161 meV per atom above another structure of this formula, a measured one (COD 2102550) in space group P6_3/m."]}, "run_times": {"this_property": ["r²SCAN+SOC single point with band energies (14 atoms, 5×5×5 k-mesh, with a search for the band edges): 14 s on 16 vCPUs (AMD EPYC)."]}}